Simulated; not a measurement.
{"formula": "CaLa3Zn2", "space_group": "P4/mmm", "property": "optical response and colour of a metal", "method": {"name": "r²SCAN", "program": "dft", "known_error": "In our tests on 21 metals, its reflectance near 633 nm missed the measured one by 4 percentage points in the median, but by 19 to 28 in copper, TiN and AuAl₂, and in an earlier test by 38 in VN."}, "notes": ["The spectrum is that of independent particles, without local fields or spin–orbit coupling. The free electrons' damping isn't calculated, but taken as 0.1 eV. The transitions between bands are smeared by 0.1 eV, and their lifetimes, which would smooth peaks and dips, are left out.", "A reflectance is a flat surface's at normal incidence, and the colour is that of its mirror reflection in daylight. They and ε are means over polarisations. The film is free-standing and has that mean ε, and the sunlight is AM1.5G. The sphere is far smaller than the wavelength, and a value for a range is a mean over photon energy. The dip is the lowest clear local minimum from 390 to 750 nm, and its place is only rough.", "These are the figures of the magnetic order that is given, and can change much with that order. The plasma energy and colour can be far off if the moments are false. r²SCAN misplaces the f levels of La, so the transitions from or to them are unreliable.", "The lowest plasmon is taken as the first energy at which ε₁ rises through zero with an ε₂ under 2, or under 5 if that zero is sharp. The strongest peak of energy loss can lie far higher. Over 8 eV ε₁ often grazes zero, so the plasmon can be many eV wide, and another zero could have counted. Its energy hasn't been tested against measurement."], "caution": "The crystal's structure or ground state is in some doubt; see the notes after the results.", "structure": {"cell": {"a": 3.829, "c": 12.829}, "sites": [["Ca", "1a", 0, 0, 0], ["La", "1d", 0.5, 0.5, 0.5], ["La", "2h", 0.5, 0.5, 0.2265], ["Zn", "2g", 0, 0, 0.3577]], "relaxed_in": "r²SCAN", "starting_structure": "a calculated one from the Alexandria database"}, "values": {"unscreened_plasma_energy_of_free_electrons_eV": 2.36, "least_unscreened_plasma_energy_over_polarisations_eV": 1.01, "polarisation_of_plasmon_and_onset": "across c", "lowest_plasmon_eV": 11.08, "interband_onset_eV": null, "reflectance_percent": {"450 nm": 63, "550 nm": 59, "633 nm": 64, "650 nm": 64}, "permittivity_at_633_nm": {"ε1": -9.0, "ε2": 16}, "dip_in_reflectance": {"wavelength_nm": 560, "reflectance_percent": 59}, "interband_ε2": {"0.5 eV": 62, "0.75 eV": 53, "1 eV": 47, "1.25 eV": 35, "1.5 eV": 32, "2 eV": 16, "3 eV": 6.5, "5 eV": 5.5}, "plasmonic_quality_−ε1/ε2_at_633_nm": 0.55, "colour_CIELAB": {"L*": 82, "a*": 2, "b*": -2, "C*": 2}, "sunlight_absorbed_by_an_opaque_piece_percent": 36, "daylight_through_a_10_nm_film_percent": 28, "width_of_hyperbolic_range_eV": 0.0, "absorption_of_a_small_sphere_in_water_um2_per_um3": {"400 to 700 nm": 23, "700 to 1350 nm": 4.3}, "mean_interband_ε2_from_800_to_2500_nm": 45}, "ground_state": {"method": "r²SCAN", "program": "dft", "energy_above_hull_meV_per_atom": 21, "magnetic_order": "ferrimagnetic", "kind_of_order_is_decided_in_this_method": false}, "notes_on_the_results": {"notes": ["The free electrons' plasma energy is 2.36 eV (2.8 across c and 1.0 along c). The plasmon is given for light polarised across c, where the crystal conducts best. That polarisation's ε₁ first rises through zero at 0.40 eV, but with an ε₂ of 68 that is too damped to count as a plasmon. The lowest zero that is sharp, or has little loss, is the plasmon at 11.08 eV.", "Up to 8 eV, the mean ε₂ of the transitions between bands has a local peak of 5.5 at 5.0 eV. For light polarised across c, the ε₂ of the transitions between bands is already over 1 at 0.3 eV, the lowest energy that is looked at, so no onset is given. A clear window, in which it stays under 1 just above the plasmon, is looked for only where the plasmon lies under 5 eV.", "Between 0.5 and 5 eV, a small sphere of it in water absorbs with its most prominent peak at 3.64 eV, where its cross-section for each volume is 87 μm² per μm³ and ε is −2.5 + 4.1i. The sphere's plasmon needs ε₁ near −3.5 and a small ε₂.", "From 4.05 eV to 4.21 eV, ε₁ is negative for one polarisation and positive for another, and that is the widest of several such stretches. But to count as hyperbolic it has to be larger in size than ε₂ in both, and no such range is 0.05 eV wide. Within that stretch it comes nearest at 4.12 eV, where ε is −1.0 + 5.0i across c and 0.21 + 5.3i along c.", "The remaining notes are on the crystal's structure and ground state.", "The magnetic order is undecided, since a rougher run with opposed spins, which are slight within the atomic spheres, ended near or below parallel spins and wasn't followed up. DFT often gives a metal weak moments that the real one lacks, so this one's may not be real."]}, "run_times": {"this_property": ["r²SCAN single point with independent-particle optics (6 atoms, 486 k-points, 126 bands, k·p interpolation between the k-points, spin-polarised): 3.4 min on 4 vCPUs (AMD EPYC)."]}}